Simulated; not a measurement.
{"formula": "Mg2NiIrGe2", "space_group": "Ibam", "property": "Mössbauer parameters", "of": {"nucleus": "193Ir"}, "method": {"name": "r²SCAN", "program": "dft", "known_error": "These runs use's own PAW data, which differ from the ground state's."}, "notes": ["Spin–orbit coupling is left out, which can move the gradients at and beside Ir. In our tests it moved some heavy elements' by next to nothing, and Bi's in Bi₂Se₃ by over half."], "structure": {"cell": {"a": 5.546, "b": 12.32, "c": 5.749}, "sites": [["Mg", "8j", 0.2463, 0.3416, 0], ["Ni", "4a", 0, 0, 0.25], ["Ir", "4b", 0.5, 0, 0.25], ["Ge", "8j", 0.237, 0.1181, 0]], "relaxed_in": "r²SCAN", "starting_structure": "a calculated one from the Alexandria database"}, "values": {"sites": {"Ir": {"isomer_shift_mm_per_s": -0.33, "quadrupole_splitting_mm_per_s": -0.9, "Vzz_1e21_V_per_m2": -5.37, "asymmetry": 0.73, "Vzz_axis": "along c"}}}, "ground_state": {"method": "r²SCAN", "program": "dft", "energy_above_hull_meV_per_atom": 48, "magnetic_order": "none"}, "notes_on_the_results": {"notes": ["The parameters are for atoms at rest. Velocities are for the γ ray of 73 keV. The splitting has the sign of eQVzz, for the ground level's tabulated quadrupole moment Q of +751 mb (Stone, IAEA, INDC(NDS)-0833, 2021).", "By Löwdin's projections in the DFT code, Ir's d orbitals hold 8.25 electrons, and dxy + dx²−y² − (dxz + dyz)/2 − dz² is +0.09, with z along the axis of Vzz. These counts move charge from anions to cations, so they compare only between sites with like neighbours, and to about 0.03 electron. A positive imbalance makes Vzz more positive, but uneven p orbitals, which aren't counted, often outweigh it.", "The isomer shift is against Ir metal, from the density at the nucleus by a straight line that is fitted to the measured shifts of 7 sites. So few sites make the known error itself unsure, and five of them are complex ions, which we calculated in salts of our own choice."]}, "run_times": {"this_property": ["r²SCAN single point with electric field gradients (12 atoms, 972 k-points): 62 s on 4 vCPUs (Intel Xeon).", "r²SCAN single point with electric field gradients on a coarser k-mesh as a check (12 atoms, 480 k-points): 74 s on 4 vCPUs (Intel Xeon).", "r²SCAN single point (12 atoms, 480 k-points): 18 s on 16 vCPUs (AMD EPYC).", "Together these used 14 vCPU-minutes."]}}